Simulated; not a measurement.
{"property": "capture of carriers at a defect's level", "host": "α-quartz SiO₂", "formula": "SiO2", "space_group": "P3_221", "defect": "C on a site of Si next to an interstitial O", "symbol": "C_Si–O_i", "level": "(+1/0)", "method": "Every value is calculated by DFT, and not measured, in our plane-wave PAW DFT code. Each is under its method's name: the screened hybrid HSE06; DD-r²SCAN, which is r²SCAN with a share of 1/ε∞ = 0.417 of unscreened exact exchange; the middle-range hybrid HISS; or plain r²SCAN, whose gap is too narrow. The cell has 144 sites, on r²SCAN's lattice, with one mean-value k-point and smooth cutoffs centred on 510 eV (HSE06 and HISS) and 540 eV (DD-r²SCAN and r²SCAN). Each charge's start came from a search of many sites, shapes and spins in r²SCAN and HSE06, on an earlier build. HSE06 relaxed those starts. To find two states that a downhill path joins, one charge's structure is then given the other charge and relaxed. Each method relaxed both states at those spins, and followed each along the line through the minima, with closed shells kept unpolarised. Lower electronic states were searched for at both minima's structures, and not at the other points. The points take a looser SCF tolerance than the default, which moved a test's energy by under 0.2 meV. Where the carrier leaves its orbital on the defect, the difference of the two curves is extended as a straight line. Levels have Kumagai and Oba's correction (Phys. Rev. B 89, 195205), and count from that method's own band edges. The ions beyond the cell are added, as a second vibration that a point charge displaces, to the relaxation energies, Huang–Rhys factors, light, barriers and cross-sections. Cross-sections follow Alkauskas, Yan and Van de Walle (Phys. Rev. B 90, 075202), on each method's anharmonic curves. All take HSE06's electron–phonon coupling with the bands within 26 meV of the edge, uncorrected for the cell's charge, and a point charge's Sommerfeld factor at HSE06's harmonic mean mass. That analysis is by our own code. There is no spin–orbit coupling, dispersion term, vibrational entropy or narrowing of the gap by vibrations.", "lab_check": {"result": "This kind missed most of the marks that were set before it was compared with measurements. Only its levels passed. The figures are HSE06's, mostly for Si, Ge and GaN, and no gate oxide or silicon nitride was checked.", "levels": "Passed in HSE06 and DD-r²SCAN, and missed in the other two. 55 of 57 were found, and missed by 0.13 eV on average (10% of the gap), and by up to 0.67. DD-r²SCAN's missed by 0.13, HISS's by 0.18 and r²SCAN's by 0.28. Differences within a host missed by 0.14 eV, which is 90% of their mean size, though those over 0.2 eV had the right sign in 93% of pairs. The only three in oxides (Ga₂O₃ and ZnO) were all about 0.4 eV too shallow (34 to 71% of their depth). HSE06's gaps of GaN and AlN are 8% too narrow, and the other hybrids' 5 to 16% too wide. Oxides' gaps may be further off.", "relaxation_energies": "Missed. 20 were too large by 0.17 eV on average (53% of the measured mean), as an offset and not a factor, and the other hybrids' were larger still. In GaN about 0.07 eV of that comes from how the measured ones are defined. Changes within a host were good to 28%, and those over 0.1 eV had the right sign in 96% of pairs. Ten phonon energies were 37% too low, largely as they leave out the ions beyond the cell.", "light": "Missed. All 16 energies were too low, by 0.45 eV on average (17%; DD-r²SCAN's missed by 12% and HISS's by 11%) and by up to 1.3 in ZnO, though changes over 0.2 eV within a host all had the right sign. Ten widths in GaN were within 11% on average, but their order was unreliable.", "cross_sections": "Missed badly. 30 of 44 got a value. The 16 that release under three times their relaxation energy were off by a median factor of 10, and by up to 10⁵. The other 14 were off by a median factor of about 6,000, and by up to 10¹⁰ or more, nearly all too low, as were all 7 at attractive centres.", "barriers": "Missed. The cross-sections' own had a value for only 11, which missed by 0.02 eV on average, or as much as their size. Of the 16 classical barriers on the curves, 8 were under 0.1 eV, and the rest were 0.12 to 2.3 eV. So a high barrier or a small cross-section here doesn't show that the real capture is slow."}, "known_error": "A random sample, of 69 levels of 25 defects, was repeated in HSE06 in a cell about twice as large, at one k-point. In gaps over 2 eV the levels moved by 0.3% of the gap on average, the relaxation energies by 1.5% of their mean and the barriers by 5% of theirs. In narrower gaps those were 1.3%, 7% and 27%, the last mostly in a few cases. Cross-sections typically moved under twofold, but at worst by over 10⁵ (in Ge). By the later, fuller set of those repeats, about one in nine distances between the minima, and one in seven Huang–Rhys factors, moved by 10% or more. Searching 26 crossings in all coordinates changed their barriers by about 20% of their mean, and lowered 5 by over 0.1 eV. In a small cell, VASP's HSE06 repeated 172 sums of the two relaxation energies to 0.3% of their mean in the wider gaps, and to 0.5% in the narrower. In one more it ended in another electronic state, and was 55% higher. A barrier that rests on an extended curve is rough. Searching 61 defects again, with three times the random moves, found a lower state at 7 of their 183 stable charges (4%).", "definitions": "Q is the mass-weighted distance along the straight line from the higher charge's minimum (x = 0) to the lower's (x = 1). A charge's relaxation energy is its energy at the other's structure above its own minimum. Its phonon energy is from the cell's curvature along Q about that minimum, and its Huang–Rhys factor counts the phonons in its relaxation. A barrier on the curves is the least classical energy at which the two states meet, with the carrier at its band's edge. Tunnelling or a crossing off the line can make a real activation energy far lower, and a repulsive centre's field adds to it. Marcus's is (released − λ)²/4λ, for the mean relaxation energy λ, where the two are within twofold. A capture is inverted if it releases more than the final charge's relaxation energy. Light's energies are vertical ones, between the level and that band's edge. They're given where they lie in the gap and both charges keep the carrier on the defect, and don't show that it glows. A width is at half height, for a Gaussian. It takes one vibration along the line for all those in the cell, and so is narrower than they would give wherever soft and stiff ones both take part. A cross-section is for direct capture by many phonons alone, into one final structure, and is the coefficient over √(3kT/m), with the density-of-states mass. It leaves out capture through excited or hydrogen-like states, other vibrations, Auger capture and light, so a real one can be far larger. The carrier is taken to be in its band, though many oxides trap holes by themselves. A host's atom between the sites, with an empty site beside it, has sometimes just swung aside by about 1 Å, with its bonds whole. A small v is a vacancy.", "notes_with_values_in_HSE06_unless_they_name_another_method": ["Some of these results are doubtful; see the notes after them."], "band_gap_eV": {"HSE06": 7.82, "DD-r²SCAN": 10.58, "HISS": 8.97, "r²SCAN": 6.61}, "level_above_valence_band_eV": {"HSE06": 1.39, "DD-r²SCAN": 3.46, "HISS": 1.92, "r²SCAN": 0.71}, "distance_between_the_minima_u½Å": {"HSE06": 3.02, "HISS": 2.91, "r²SCAN": 6.18}, "longest_move_of_an_atom_Å": {"HSE06": 0.35, "HISS": 0.36, "r²SCAN": 0.99}, "part_of_each_relaxation_energy_from_ions_beyond_the_cell_eV": 0.33, "states": [{"charge": 1, "net_spin_μB": 1, "structure_in_HSE06": "One C lies 0.64 Å from a 4-fold site of Si, with 3 O at 1.31 Å. One O lies 0.71 Å from a 2-fold site of O, with 1 O at 1.28 Å and 1 Si at 1.76 Å. Those two atoms are 2.51 Å apart. Of the host's other atoms, these have drawn apart: Si–O from 1.62 to 2.52 Å.", "relaxation_is_a_rough_one_from_an_extended_curve_in": "HSE06 and r²SCAN", "relaxation_energy_eV": {"HSE06": 1.78, "DD-r²SCAN": 2.45, "HISS": 1.9, "r²SCAN": 1.73}, "phonon_energy_meV": {"HSE06": 32, "HISS": 35, "r²SCAN": 44}, "Huang_Rhys_factor": {"HSE06": 47.0, "HISS": 48.0, "r²SCAN": 34.0}}, {"charge": 0, "net_spin_μB": 0, "structure_in_HSE06": "One C lies 0.41 Å from a 4-fold site of Si, with 4 O at 1.37 to 1.40 Å. One O lies 0.84 Å from a 2-fold site of O, with 1 C at 1.40 Å and 1 O at 1.42 Å. Those two atoms are 1.40 Å apart.", "relaxation_energy_eV": {"HSE06": 2.46, "DD-r²SCAN": 3.96, "HISS": 2.44, "r²SCAN": 3.8}, "phonon_energy_meV": {"HSE06": 54, "HISS": 53, "r²SCAN": 77}, "Huang_Rhys_factor": {"HSE06": 42.0, "HISS": 42.0, "r²SCAN": 48.0}}], "electron_capture": {"reaction": "C_Si–O_i(+1) + e⁻ → C_Si–O_i(0)", "centre": "attractive", "energy_released_eV": {"HSE06": 6.43, "DD-r²SCAN": 7.12, "HISS": 7.05, "r²SCAN": 5.9}, "barrier_rests_on_an_extended_curve_in": "HISS", "barrier_on_the_curves_eV": {"r²SCAN": "not found, as the level stops moving"}, "Marcus's_barrier_eV": {"HSE06": 2.19, "DD-r²SCAN": 1.19, "HISS": "over 2.5"}, "emitted_light_eV": {"HSE06": 3.97, "DD-r²SCAN": 3.16, "HISS": 4.61, "r²SCAN": 2.1}, "its_width_at_0_K_eV": {"HSE06": 0.83, "HISS": 0.85}, "absorbed_light_that_frees_the_carrier_eV": {"DD-r²SCAN": 9.57, "HISS": 8.95}, "doubts_on_the_cross_section": "An attractive centre often captures much faster through its hydrogen-like states.", "direct_multiphonon_cross_section_at_300_K_cm²": {"HSE06": "under 1e-24", "HISS": "under 1e-24"}, "in_HSE06": {"coupling_eV_per_u½Å": 0.04, "coupling_taken_at": "C_Si–O_i(+1)", "Sommerfeld_factor_at_300_K": 25.0}}, "hole_capture": {"reaction": "C_Si–O_i(0) + h⁺ → C_Si–O_i(+1)", "centre": "neutral", "energy_released_eV": {"HSE06": 1.39, "DD-r²SCAN": 3.46, "HISS": 1.92, "r²SCAN": 0.71}, "barrier_rests_on_an_extended_curve_in": "HSE06 and r²SCAN", "barrier_on_the_curves_eV": {"HSE06": 0.03, "HISS": 0.0}, "Marcus's_barrier_eV": {"HSE06": 0.06, "DD-r²SCAN": 0.01, "HISS": 0.01}, "emitted_light_eV": {"DD-r²SCAN": 1.01}, "absorbed_light_that_frees_the_carrier_eV": {"HSE06": 3.85, "DD-r²SCAN": 7.42, "HISS": 4.36, "r²SCAN": 4.51}, "no_cross_section": "No usable electron–phonon coupling was obtained."}, "agreement_between_methods": {"the_level_lies": {"in the gap's lower half": "HSE06, DD-r²SCAN, HISS and r²SCAN"}, "the_lower_barrier_on_the_curves_is": {"the hole's": "HSE06 and HISS"}, "the_electron's_capture_is": {"inverted": "HSE06, DD-r²SCAN, HISS and r²SCAN"}, "the_hole's_capture_is": {"not inverted": "HSE06 and r²SCAN", "inverted": "DD-r²SCAN and HISS"}, "range_of_λ_among_the_hybrids_as_percent_of_its_mean": 2}, "atoms_in_HSE06": {"orbital_that_takes_the_carrier": "By Löwdin's projections at x = 0.5 and one k-point, which can make like atoms differ, it has 51% on O2 (mostly p) and 39% on O1 (mostly p), and 0% on the half of the atoms that is furthest from the defect.", "bonds_and_near_distances_that_change_most_Å_from_+1_to_0": ["C1–O2 1.764 → 1.398", "O1–O2 1.280 → 1.416", "Si1–O1 1.756 → 1.655", "O4–C1 1.312 → 1.375", "O5–C1 1.314 → 1.374", "O3–C1 1.308 → 1.368"], "columns": "atom | place at x = 0, in Å from the defect's middle | move to x = 1, in Å | moments at x = 0 and 1, in μB | Bader charges likewise", "nearest_atoms": ["C1 | 0.71 -0.63 -0.82 | -0.13 0.20 0.10 | 0.00 0.00 | 2.37 2.29", "O1 | -0.71 0.63 0.82 | -0.29 -0.06 -0.20 | 0.40 0.00 | -0.51 -0.81", "O2 | -0.23 0.79 -0.36 | 0.11 -0.04 -0.12 | 0.54 0.00 | -0.17 -0.61", "O3 | -0.25 -1.47 -1.12 | -0.06 0.05 0.06 | 0.00 0.00 | -1.43 -1.44", "O4 | 1.38 -0.88 0.28 | -0.08 0.07 0.11 | 0.00 0.00 | -1.41 -1.42", "O5 | 1.35 -0.02 -1.79 | 0.05 -0.02 0.04 | 0.01 0.00 | -1.42 -1.40", "Si1 | -0.81 2.16 1.68 | -0.01 -0.20 -0.16 | 0.02 0.00 | 3.33 3.33"]}, "curves_in_HSE06": {"columns": "x | Q in u½Å | the cell's energy in eV above its own minimum, of C_Si–O_i(+1) | of C_Si–O_i(0). Brackets mark a point that the curve leaves out, as one charge's electrons are changing their state there or before it, and a dash one that wasn't obtained.", "points": ["-1.70 | -5.14 | 2.658 | (8.529)", "-1.25 | -3.77 | 1.409 | 6.746", "-0.77 | -2.33 | 0.565 | 4.969", "-0.33 | -1.01 | 0.117 | 3.335", "0.00 | 0.00 | 0.000 | 2.128", "0.25 | 0.75 | 0.076 | 1.317", "0.50 | 1.51 | 0.321 | 0.644", "0.75 | 2.26 | 0.757 | 0.177", "1.00 | 3.02 | (1.321) | 0.000", "1.23 | 3.70 | (1.813) | 0.178", "1.41 | 4.26 | – | 0.628", "1.60 | 4.81 | – | 1.431", "1.78 | 5.36 | – | 2.637"]}, "host_crystal": {"primitive_cell_Å": ["4.9192 0.0000 0.0000", "-2.4596 4.2602 0.0000", "0.0000 0.0000 5.4160"], "supercell_matrix": [[-2, 1, 0], [-2, -3, 0], [2, 1, 2]], "nearest_image_Å": 13, "means_over_directions_in_r²SCAN": {"optical_permittivity": 2.4, "static_permittivity": 4.5, "mean_longitudinal_optical_phonon_meV": 124}, "masses_of_one_band_and_valley_in_HSE06": {"electron": {"density_of_states": 0.49, "harmonic_mean": 0.49}, "hole": {"density_of_states": 4.2, "harmonic_mean": 3.0}}}, "notes_on_the_results": {"notes_with_values_in_HSE06_unless_they_name_another_method": ["This C_Si–O_i(+1) lies 0.35 eV above the lowest that was found at that charge, and so is metastable. The level between the two charges' lowest states is at 1.74 eV from the valence band's edge.", "In DD-r²SCAN and r²SCAN an atom ended over 0.25 Å from its start, so the values are for another structure than HSE06's.", "In DD-r²SCAN some points on the line weren't obtained, so there are no curves.", "In r²SCAN the level stops moving along the line before it reaches the conduction band. An excited state, which an extended curve may follow, or other motions could still take it there, so this doesn't show that electrons are captured slowly.", "In r²SCAN a curve has a hump between the minima, so the straight line is a poor path, and its barriers, phonon energies and cross-sections may be far off.", "A level that involves a strongly relaxed state can depend on the cell. "]}, "run_times": ["HSE06 relaxation and search for lower electronic states in our DFT code, 4 runs (145 atoms): 19 to 31 s each on one H100.", "HSE06 in our DFT code: both charges' relaxations, the points of both curves, and the searches for lower electronic states (145 atoms): 116 s on one H100.", "HSE06 relaxation of the perfect supercell, and band edges in the primitive cell, in our DFT code (144 atoms): 15 s on one H200.", "HSE06 electron–phonon couplings with the band edges in our DFT code (145 atoms): 114 s on one H100.", "DD-r²SCAN in our DFT code: both charges' relaxations, the points of both curves, and the searches for lower electronic states (145 atoms): 279 s on one H100.", "DD-r²SCAN relaxation of the perfect supercell, and band edges in the primitive cell, in our DFT code (144 atoms): 14 s on one H200.", "HISS in our DFT code: both charges' relaxations, the points of both curves, and the searches for lower electronic states (145 atoms): 235 s on one H100.", "HISS relaxation of the perfect supercell, and band edges in the primitive cell, in our DFT code (144 atoms): 24 s on one H200.", "r²SCAN in our DFT code: both charges' relaxations, the points of both curves, and the searches for lower electronic states (145 atoms): 852 s on 32 vCPUs (Intel Xeon 6975P-C).", "r²SCAN relaxation of the perfect supercell, and band edges in the primitive cell, in our DFT code (144 atoms): 10 s on 32 vCPUs (AMD EPYC)."]}